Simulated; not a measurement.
{"formula": "CaCo5Si3", "space_group": "Cmcm", "property": "magnetocrystalline anisotropy and orbital moments", "method": {"name": "r²SCAN with spin–orbit coupling, in the projected form, by second variation, summed by tetrahedra, without the spins' canting", "program": "dft", "known_error": "On 20 ferromagnetic metals in our tests, given their measured structures and orders, it had the measured easy direction for 16 and the anisotropy constant within a factor of two for 10, but another order can reverse its sign. r²SCAN has no unique form for spins that can tilt. On 60 random magnets with small cells, in the DFT code but with smearing, older PAW data and coarser k-meshes, the spin–orbit part in its multicollinear form, which we trust less, differed from the projected form's by a median of 21%, and had the other sign for 6."}, "notes": ["The anisotropy field is 2K/M, the magnetic hardness is √(K/μ₀M²), and the bound on the energy product is for a coercivity as large as that field.", "The anisotropy is for 0 K, and includes the dipolar energy. We haven't tested the orbital moments against measurements.", "An element's sites are numbered as they come in the structure.", "The remaining notes are on the crystal's structure and ground state.", "r²SCAN puts the magnetic metals Cr, Fe and Co too low in energy beside many of their compounds, so one that has been made can seem unstable, most of all where that element is among its competing phases.", "r²SCAN can give a metal moments that are too large, or that the real one lacks, and can choose the wrong order."], "values": {"anisotropy_constant_MJ_per_m3": 0.27, "anisotropy_energy_meV_per_magnetic_atom": 0.042, "easy_axis": "a", "hard_axis": "c", "direction_is_clear_of_the_k_point_error": true, "anisotropy_field_T": 1.5, "magnetic_hardness_parameter": 1.25, "bound_on_the_energy_product_kJ_per_m3": 44, "spin_magnetisation_T": 0.47, "orbital_moments_μB": {"spins along a": {"Co1": 0.086, "Co2": 0.015, "Co3": 0.044, "Si1": 0.001}, "spins along b": {"Co1": 0.074, "Co2": 0.014, "Co3": 0.046, "Si1": -0.003}}}, "structure": {"cell": {"a": 3.826, "b": 12.139, "c": 10.616}, "sites": [["Ca", "4c", 0, 0.1908, 0.25], ["Co", "4a", 0, 0, 0], ["Co", "8f", 0, 0.1867, 0.5581], ["Co", "8f", 0, 0.4627, 0.1398], ["Si", "4c", 0, 0.9026, 0.25], ["Si", "8f", 0, 0.3667, 0.5426]], "relaxed_in": "r²SCAN", "starting_structure": "a calculated one from the Alexandria database"}, "ground_state": {"method": "r²SCAN", "program": "dft", "energy_above_hull_meV_per_atom": 56, "magnetic_order": "ferromagnetic"}, "notes_on_the_results": {"notes": ["Spin–orbit coupling is added to the collinear state by second variation. In r²SCAN the spin moments within atomic spheres are Co1 1.87, Co2 0.56, Co3 1.25, Si1 −0.03, Si2 −0.03 μB.", "The easiest direction is a. Spins along b cost 0.042 meV per magnetic atom more, and along c, the hardest, 0.058. The barrier between the first two is K = 0.275 MJ/m³, to within about 0.003 from the k-points and how they are summed.", "In meV per magnetic atom, the energy along b less that along a is made of +0.0327 from spin–orbit coupling in second variation with smearing, −0.0001 from removing the smearing and +0.0097 from the dipolar fields between the atoms (without a sample's shape). Half the change in each element's spin–orbit energy is Ca +0.0004, Co +0.0334, Si −0.0010. That splits what two elements cause together equally between them, and would add up to the first part if second order were exact.", "Orbital moments are means over a site's atoms, projected on orthogonalised (Löwdin) atomic orbitals, in second variation, and positive where parallel to the atom's spin.", "The dipolar part is summed over the spin density of the run without spin–orbit coupling. It leaves out each atom's field on itself, taking an atom to be all the points that lie nearest to it.", "In its projected form, r²SCAN sees the spin density only along the direction that is being tested, so a tilt of the spins away from that direction has no exchange field. Symmetry lets the spins cant when they lie along some of these directions. The projected form leaves out the energy of that canting, which can exceed the whole anisotropy, and reverse its sign.", "The finest k-mesh has 1,536 points. The directions' energies are summed on it by tetrahedra, which have no smearing but converge more slowly with the k-mesh. The density, the spin and orbital moments and the elements' shares have a Gaussian smearing of 0.1 eV. The PAW data and the cutoff, of 561 eV, are the defaults of the DFT code."]}, "run_times": {"this_property": ["r²SCAN single point (18 atoms, 192 k-points, spin-polarised): 2.0 min on 8 vCPUs (Intel Xeon).", "NumPy and SciPy, dipolar sum over the spin density: 21 s on 8 vCPUs (Intel Xeon).", "r²SCAN single point with force-theorem magnetic anisotropy, continued from the converged state, 2 runs (18 atoms, 192 k-points, spin-polarised): 5.0 min and 17 min (1,536-point k-mesh for the non-self-consistent bands) on 8 vCPUs (Intel Xeon).", "Together these used 3.2 vCPU-hours."]}}